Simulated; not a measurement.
{"formula": "Rb2LaPuSe4", "space_group": "P2/m", "property": "band gap", "method": {"name": "HSE06, without phonons or spin–orbit coupling", "program": "dft", "known_error": "We have no test on such magnets, and in our tests on four magnetic dioxides of actinides HSE06 missed the measured gap by 0.3 eV on average."}, "notes": ["The least direct gap is taken within one spin.", "Spin–orbit coupling, which is left out, splits a partly filled f shell, and may change this gap markedly.", "Coordinates of k are in the reciprocal axes of the conventional cell.", "The remaining notes are on the crystal's structure and ground state.", "A partly filled 5f shell has several states in r²SCAN, and a calculation can end in one that is up to 0.1 eV per atom above the lowest, with another gap and another ranking of the magnetic orders.", "r²SCAN puts the filled 5f levels of plutonium too high and the empty ones too low, so the real gap may be much wider than r²SCAN's.", "r²SCAN+rVV10 can choose the wrong magnetic order, or give one to a crystal that really has none."], "caution": "The crystal's structure or ground state is in some doubt; see the notes after the results.", "structure": {"cell": {"a": 7.609, "b": 4.374, "c": 8.263, "beta": 107.9}, "sites": [["Rb", "1a", 0, 0, 0], ["Rb", "1e", 0.5, 0.5, 0], ["La", "1f", 0, 0.5, 0.5], ["Pu", "1g", 0.5, 0, 0.5], ["Se", "2m", 0.2403, 0, 0.704], ["Se", "2n", 0.2724, 0.5, 0.2998]], "relaxed_in": "r²SCAN+rVV10", "starting_structure": "a calculated one from the Alexandria database"}, "values": {"band_gap_eV": 2.12, "gap_type": "indirect", "valence_top_at": "Γ", "conduction_bottom_at": "zone-boundary point k = (0.5, 0.5, −0.5)", "least_direct_gap_eV": 2.17, "least_direct_gap_at": "Γ", "band_gap_with_spin_orbit_eV": null}, "ground_state": {"method": "r²SCAN+rVV10", "program": "dft", "energy_above_hull_meV_per_atom": 0, "band_gap_eV": 0.82, "band_gap_with_spin_orbit_eV": 0.75, "magnetic_order": "ferromagnetic", "kind_of_order_is_decided_in_this_method": false}, "notes_on_the_results": {"notes": ["Both edges belong to the majority spin.", "HSE06 with spin–orbit coupling isn't set up here for magnets. The change that the coupling makes in r²SCAN+rVV10 would leave a gap of 2.06 eV, but what it does to this partly filled shell there needn't hold in HSE06.", "The remaining notes are on the crystal's structure and ground state.", "The ground state's moments on plutonium are the spins alone, without the orbital moments that spin–orbit coupling brings. The real moments on plutonium, and their order, may be quite different, or they may vanish.", "The magnetic order is undecided, since the lowest states are too close to rank with confidence.", "A run with spin–orbit coupling can settle in several states, so it was started both afresh and from the saved density of a run without the coupling. The two ended 4 meV per Pu atom apart, which is too close to rank. The values with the coupling are those of the start from the density, and the fresh start had a gap of 0.62 eV. These starts can't rule out a still lower state. Each run that read the density was on the DFT code, and its time includes a repeat of the run that saved it."]}, "run_times": {"this_property": ["HSE06 single point with band energies, 2 runs (8 atoms, 45 k-points, bands at 9 k-points, spin-polarised): 6.6 to 8.2 min each on 16 vCPUs (Intel Xeon).", "PBEsol+U single point, 2 runs (8 atoms, 12 k-points, spin-polarised): 12 to 14 s each on 4 vCPUs.", "PBEsol+U search for the lowest filling of the orbitals (8 atoms, 12 k-points, spin-polarised, light settings): 50 s on 4 vCPUs (Intel Xeon).", "Together these used 4.0 vCPU-hours."]}}